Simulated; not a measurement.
{"material": "amorphous Si₈₈Mg₁₂ oxynitride with 59% N", "nominal_atomic_percent": {"Mg": 4.89, "N": 34.94, "O": 24.28, "Si": 35.89}, "how_its_cells_were_made": "The learned potential PET-MAD-S 1.6 cooled 6 melts of about 102 atoms (starting temperature 3700 to 4100 K) at 81 to 91 K/ps, with its pressure corrected to DFT's, to 45% of their starting temperature, and then to 300 K in a few ps. VASP, in r²SCAN+rVV10 without spin, then relaxed each glass's atoms and volume at 0 K. Springs kept the hot anions from pairing. So fast a quench leaves more disorder than a real glass has, and the composition may really crystallise or unmix.", "cell": "Number 5 of 6. One cell's values scatter about the glass's.", "atoms_in_the_cell": {"Mg": 5, "N": 36, "O": 25, "Si": 37}, "structure": {"method": "A learned potential's quench, last relaxed in r²SCAN+rVV10 by our DFT code.", "cubic_cell_side_angstrom": 10.608, "positions_angstrom": {"Mg": [[8.5, 7.37, 4.47], [0.2, 0.48, 0.63], [7.72, 4.62, 2.98], [4.39, 5.01, 1.24], [0.59, 2.6, 2.61]], "N": [[1.21, 8.37, 6.48], [1.72, 0.59, 5.41], [8.89, 0.5, 1.26], [1.39, 8.62, 3.86], [8.58, 6.4, 2.43], [4.42, 9.79, 5.48], [0.75, 6.66, 1.99], [7.59, 0.39, 9.46], [7.56, 2.87, 7.85], [7.88, 0.29, 3.92], [9.28, 9.1, 5.6], [2.44, 6.0, 5.23], [10.45, 6.28, 4.65], [5.04, 8.74, 3.33], [5.1, 1.26, 3.75], [2.94, 5.38, 10.57], [9.52, 7.5, 7.92], [6.93, 2.81, 2.53], [7.35, 5.89, 7.24], [3.43, 0.06, 0.01], [2.93, 10.54, 2.87], [4.44, 3.99, 4.28], [7.47, 8.74, 0.86], [5.64, 6.62, 1.27], [9.55, 8.81, 2.67], [5.03, 6.72, 5.36], [4.99, 1.83, 6.59], [5.11, 10.22, 8.24], [3.06, 5.36, 8.12], [0.16, 0.65, 3.15], [7.26, 0.3, 6.7], [9.95, 4.19, 3.26], [2.75, 3.38, 6.35], [4.31, 2.66, 1.48], [1.14, 9.36, 1.06], [9.42, 4.89, 8.66]], "O": [[9.64, 7.39, 0.19], [1.63, 1.94, 0.87], [1.15, 3.6, 9.14], [0.72, 5.46, 7.0], [7.24, 6.73, 9.7], [9.03, 4.23, 6.05], [5.45, 4.43, 6.57], [6.91, 8.59, 5.21], [0.15, 10.2, 7.68], [3.8, 6.23, 2.9], [0.47, 3.15, 5.3], [5.39, 8.69, 10.12], [9.36, 2.5, 9.89], [2.44, 2.49, 3.7], [3.48, 8.29, 1.3], [7.12, 2.53, 5.16], [10.47, 4.75, 0.43], [6.15, 0.57, 1.1], [0.97, 6.58, 9.44], [6.69, 2.8, 10.42], [7.25, 5.58, 4.62], [2.83, 0.02, 7.6], [3.47, 2.73, 9.61], [3.17, 8.14, 9.13], [7.21, 8.61, 7.96]], "Si": [[7.8, 2.12, 9.41], [8.72, 7.83, 1.53], [8.27, 4.42, 7.46], [3.16, 1.78, 0.32], [10.16, 4.47, 4.94], [4.59, 7.55, 2.2], [7.83, 7.17, 8.25], [4.09, 2.59, 3.25], [4.16, 9.5, 9.48], [2.74, 9.73, 1.32], [5.31, 8.37, 4.98], [10.12, 5.86, 2.93], [7.9, 9.97, 5.39], [2.27, 5.05, 6.64], [9.25, 10.56, 2.82], [1.54, 10.11, 6.78], [0.24, 6.35, 0.41], [4.37, 10.3, 3.77], [6.39, 7.61, 0.17], [1.46, 10.42, 3.84], [2.79, 6.57, 9.34], [6.82, 10.15, 8.18], [6.83, 1.68, 3.77], [1.25, 7.36, 5.05], [2.69, 4.15, 9.38], [6.77, 1.93, 6.61], [1.85, 2.33, 5.29], [4.44, 3.32, 5.98], [4.33, 0.22, 6.88], [6.08, 2.2, 1.22], [3.92, 5.7, 4.43], [10.26, 3.84, 9.7], [7.54, 10.44, 0.54], [10.47, 6.15, 8.18], [10.16, 8.79, 6.95], [6.31, 5.69, 5.9], [0.61, 8.39, 2.34]]}}, "density": {"method": "The volume that VASP's r²SCAN+rVV10 gave after the learned potential's quench.", "known_error": "It was 4% from the measured density (root mean square) in 45 oxide glasses and dense films.", "g_per_cm3": 2.87}, "thermal_conductivity": {"method": "Calculated by the harmonic theory of Allen and Feldman, in r²SCAN+rVV10 without spin, by our plane-wave PAW DFT code. That relaxed the cell's atoms again at its volume, to 0.003 eV/Å, and found its force constants by perturbation theory, at 500 eV and Γ. They were interpolated to 4×4×4 wavevectors, with the long-ranged forces of the Born charges. A mode's diffusivity sums its couplings to the others by the heat flux, and we gave that sum's delta function a Gaussian's standard deviation of 1.6 meV, which is four spacings of the lower half of the modes. The modes have Bose–Einstein statistics, and the structure is frozen at every temperature. Anharmonicity, the long free paths of sound waves, any electrons' heat and a film's interfaces are left out.", "known_error": "It usually reads low, and it failed its check on films. For about 55 bulk oxide glasses at room temperature, it gave a median 0.8 of the measured value, and 0.65 to 1.1 for eight in ten. About a quarter of those were measured as diffusivities, which we multiplied by our own heat capacities. For 19 oxide and nitride films the median was 0.8 too, but that range was 0.5 to 1.6, and it predicted the changes between one laboratory's films no better than assuming none. In–Zn and In–Ga–Zn oxides read 0.45 to 0.75, and no oxide of Hf or Zr could be checked. Other temperatures are nearly unchecked, and the cold values can be much lower still, as Si₃N₄'s was at 100 K.", "cautions": ["Some of these results are doubtful; see the notes after them."], "at_300_k_w_per_m_k": 1.2, "along_x_y_and_z_at_300_k_w_per_m_k": [1.21, 1.28, 1.11], "by_temperature_w_per_m_k": {"100 K": 0.464, "150 K": 0.731, "200 K": 0.934, "250 K": 1.08, "300 K": 1.2, "400 K": 1.35, "500 K": 1.45, "600 K": 1.51}, "notes_on_the_results": {"cautions": ["In this cell, halving or doubling the Gaussian changes the value at 100 K by 15%."]}}, "dielectric_response": {"method": "Perturbation theory in r²SCAN+rVV10 by our DFT code, on a shifted 2×2×2 mesh, with the ions' part from the harmonic modes at Γ. One soft mode can dominate that part in a cell.", "known_error": "These weren't themselves checked against measurements. In 356 oxide cells both constants were a median 2% above those of a method in VASP, whose static constant erred by about 25% against measured oxides. That one was 1.6 to 1.8 times too high for five of nine films with much La or Zr, and only 0.4 to 0.6 of the four highest measured constants, those of Nb₂O₅, SrTa₂O₆, LaLuO₃ and a bismuth borate.", "electronic_dielectric_constant": 3.34, "static_dielectric_constant": 7.18, "mean_born_charges_e": {"Mg": 2.08, "N": -2.25, "O": -1.93, "Si": 3.21}}, "run_times": ["r²SCAN+rVV10 relaxation, perturbation theory with a field and Allen–Feldman sums in our DFT code (103 atoms): 415 s on 16 vCPUs (AMD EPYC)."]}